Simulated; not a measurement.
{"formula": "BiMnO(PO4)", "space_group": "P-1", "property": "Bader charges", "method": {"name": "r²SCAN+U (U = 1.7 eV on Mn), with Bader's analysis of the density", "program": "our DFT code", "known_error": "In our tests on over 100 crystals, our DFT code's and VASP's mean charges of an element differed by 0.01 e in the median, and by about 0.3 e at most, in perchlorates, where our DFT code's match a calculation with all the electrons."}, "notes": ["Sites are numbered by element in the order of the structure's list, and are given only where an element's atoms differ by 0.05 e or more.", "A Bader charge is not an oxidation state: in a salt it's usually smaller, and in an alloy it also counts how the atoms share the space.", "Our own script averages the atoms' charges, and gives any maximum of the density on a bond between two like atoms of a non-metal or metalloid to those atoms.", "The values leave out spin–orbit coupling.", "The remaining notes are on the crystal's structure and ground state.", "In our tests on oxides of divalent Mn or Ni, the gap in r²SCAN with a U was mostly too narrow, by up to 1.8 eV.", "With spin–orbit coupling a gap in r²SCAN+U is usually too narrow, so it needn't be nearer the real one than the gap without.", "r²SCAN+U can choose the wrong magnetic order, or give one to a crystal that really has none."], "structure": {"cell": {"a": 5.322, "b": 6.748, "c": 6.792, "alpha": 110.26, "beta": 107.37, "gamma": 97.79}, "sites": [["Bi", "2i", 0.105, 0.2695, 0.047], ["Mn", "2i", 0.3298, 0.8718, 0.7085], ["P", "2i", 0.3349, 0.3247, 0.6212], ["O", "2i", 0.1063, 0.2815, 0.395], ["O", "2i", 0.2207, 0.176, 0.7219], ["O", "2i", 0.2626, 0.9998, 0.0451], ["O", "2i", 0.4057, 0.7285, 0.4106], ["O", "2i", 0.4048, 0.5695, 0.7833]], "relaxed_in": "r²SCAN+U (U = 1.7 eV on Mn)", "starting_structure": "a calculated one from the Open Quantum Materials Database"}, "values": {"mean_charges_e": {"Bi": 1.98, "Mn": 1.6, "P": 3.86, "O": -1.49}, "charges_of_unlike_sites_e": {"O1": -1.53, "O2": -1.53, "O3": -1.27, "O4": -1.57, "O5": -1.53}, "mean_basin_volumes_Å3": {"Bi": 19.6, "Mn": 10.3, "P": 2.8, "O": 14.5}}, "ground_state": {"method": "r²SCAN+U", "program": "our DFT code", "energy_above_hull_meV_per_atom": 0, "magnetic_order": "antiferromagnetic"}, "run_times": {"this_property": ["Our DFT code, r²SCAN+U single point with Bader charges (32 atoms, 105 k-points, spin-polarised): 78 s on 16 vCPUs (AMD EPYC)."]}}